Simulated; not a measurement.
{"property": "adsorption energy", "adsorbate": "AlMe2Cl", "adsorbate_name": "chlorodimethylaluminium", "adsorbate_formula": "C2H6AlCl", "surface": "TiN(111), with a full layer of O in the places of the next N, and H on one O in three", "series": ["Adsorption of the methylaluminium chlorides on TiN(111), with a full layer of O in the places of the next N, and H on one O in three, changing the number of Cl", "Adsorption of compounds of Al on TiN(111), with a full layer of O in the places of the next N, and H on one O in three, changing the ligands", "Adsorption of AlMe2Cl on the metals, nitrides and oxides that meet in selective deposition, changing the surface", "Adsorption of AlMe2Cl on TiN(111), changing how the surface is ended"], "definition": "The energy of the slab with one adsorbate, less those of the relaxed clean slab and the free adsorbate, so that a negative one means binding. It has no zero-point, thermal or spin–orbit term.", "method": "Plane-wave PAW DFT, with a dipole correction and Gaussian smearing of 0.2 eV, extrapolated to none. r²SCAN+rVV10 relaxed the slabs at a cutoff of 570 eV with a shifted 2×2 mesh, and their energies are single points with a shifted 3×3 mesh. rev-vdW-DF2 and vdW-DF2 each relaxed the lowest structure and its references again, with no search of its own (so a looser form may be lower in it) and with the slab scaled to its own lattice, at 510 eV (570 for vdW-DF2). The free adsorbate is in a box, at Γ with 0.01 eV of smearing, relaxed from a conformer that the learned potential OrbMol chose. The DFT code's cutoffs are the middle of a smooth edge, and its single points have its search for lower electronic states. The slab's runs have no spin.", "slab": "The slab was cut from the bulk crystal, with 7 atomic layers, of which 4 are Ti. The lowest 3 are held at the bulk's places. A held layer of O covers its back. Its cell has 48 Ti, 36 N, 24 O and 4 H, and one adsorbate on one side, which is 1.08 per nm².", "search": "The learned potential PET-MAD with D3 and another learned potential proposed poses from 240 starts and 48 further moves. DFT took a few steps in 7 trials, and went on to relax 2. The search was for the whole molecule, and didn't look for its reactions, whose products may lie much lower. Starts were put in contact, so a barrier may lie between the gas and a structure here.", "known_errors": "This sort of face wasn't checked against measurements. On others r²SCAN+rVV10 mostly bound small adsorbates too strongly, with mean errors of 23% for atoms, radicals and CO on bare metals, 31% for other molecules there and 41% on bare conducting compounds. Against the RPA on its own structures, on Cu, Ru, Mo and TiN, r²SCAN+rVV10 bound molecules more strongly by 0.42 eV on average (44%, in 38 cases), and atoms and radicals by 0.45 eV (12%, in 17). rev-vdW-DF2 did so by 21% and 13%. In 70 random cases, two searches that were at least as thorough as this one differed by over 0.05 eV in five (by up to 1.2 eV, or about 50%), and in a sixth only one of them found a minimum with the molecule whole. So a lower structure is missed in a few per cent or more. In 25 cases, 1.3 to 2 times the area moved the energy by 0.02 eV on average (1%), and 0.19 at most. On ten metallic faces two more held layers moved CO's and O's energies by 0.06 eV on average (2%), and by 0.13 at most.", "notes": ["The full, ordered layer is an idealised ending.", "The energies count from a single molecule, but its vapour can be largely dimers or larger clusters, from which it would bind less strongly."], "adsorption_energy_eV": {"r²SCAN+rVV10": -1.97, "rev-vdW-DF2": -1.74, "vdW-DF2": -1.49}, "agreement": "The 3 functionals agree on the sign. They span 0.48 eV, or 24% of r²SCAN+rVV10's value.", "the_same_from_half_of_[AlMe2Cl]2_eV": {"r²SCAN+rVV10": -1.26, "rev-vdW-DF2": -1.1, "vdW-DF2": -0.96}, "log10_of_the_desorption_rate_per_s": {"about": "Only an estimate, which takes the binding energy for the barrier. Its prefactor of 1e16 per second is assumed, and could be off by two or three powers of ten. Each 0.1 eV of error in the energy is about another, and r²SCAN+rVV10 mostly binds too strongly, so the true rate is probably higher, and may lie outside the range. A reaction may come first.", "150 °C": {"r²SCAN+rVV10": -7, "range_over_the_functionals": [-7, -2]}, "300 °C": {"r²SCAN+rVV10": -1, "range_over_the_functionals": [-1, 3]}}, "in_r²SCAN+rVV10": {"geometry": {"about": "A bond here is a distance within 0.4 Å of the sum of two covalent radii, or 0.3 Å with H.", "binding": "Its Al is bonded to 1 O of the surface. It accepts 1 hydrogen bond.", "bonds_to_the_surface": {"adsorbate Al (which had bonds to 2 C and 1 Cl) to surface O (which had bonds to 3 Ti)": {"ang": [1.87], "bond_index_ICOBI": [0.52]}}, "hydrogen_bonds_ang": [{"surface O–H···Cl": 1.94}], "height_of_its_lowest_Al_over_the_outermost_O_ang": 1.99, "its_most_changed_bonds_free_and_adsorbed_ang": {"Al–Cl": [[2.112, 2.219]], "Al–C": [[1.937, 1.973], [1.937, 1.972]]}, "angles_free_and_adsorbed_deg": {"at its bonded Al": [[116.4, 116.5, 127.1], [105.1, 105.5, 112.9]]}, "largest_move_in_the_slab_but_for_H_ang": {"O": 0.16}, "shortest_distance_to_its_periodic_images_ang": 5.21}, "parts_of_the_energy_eV": {"straining_the_slab": 0.38, "straining_the_adsorbate": 0.86, "between_its_periodic_images_without_the_slab": 0.0, "joining_the_two_in_those_shapes": -3.21}, "rVV10's_term_within_the_whole_eV": -0.42, "bader_charges_e": {"net_on_the_adsorbate's_atoms": 0.12, "at_its_closest_bonds_before_and_after": {"adsorbate Al (which had bonds to 2 C and 1 Cl)": [2.36, 2.44], "surface O (which had bonds to 3 Ti)": [-1.23, -1.47]}}, "dipole_of_the_free_adsorbate_debye": 2.09, "work_function_clean_and_covered_eV": [3.53, 4.77], "structure": {"about": "In Å, from the slab's nearest atom, with z along the outward normal.", "cell_ang": [[10.347, 0.0, 0.0], [-5.174, 8.961, 0.0], [0.0, 0.0, 31.0]], "adsorbate": ["Al -2.39 1.53 0.99", "C -2.35 3.36 1.72", "H -2.30 3.22 2.80", "H -3.26 3.96 1.57", "H -1.46 3.96 1.47", "C -0.96 0.38 1.71", "H 0.07 0.76 1.62", "H -0.99 -0.68 1.42", "H -1.15 0.36 2.79", "Cl -4.28 0.63 1.73"], "nearest_atoms_of_the_slab": ["H 0.00 0.00 0.00", "H -2.49 4.38 0.00", "O -2.50 1.48 -0.88", "H -4.98 0.08 0.01", "O -2.51 4.47 -0.97", "O 0.09 -0.02 -0.97", "O -5.10 -0.03 -0.98", "O -2.51 -1.51 -1.05", "O 0.08 2.96 -1.04", "O -5.08 2.98 -1.05", "Ti -1.60 2.93 -2.09", "Ti -1.70 -0.03 -2.09", "O 0.08 -3.00 -1.05", "Ti -4.21 1.53 -2.08", "O 0.08 5.95 -1.05", "O 2.67 1.48 -1.05", "Ti -4.31 4.47 -2.06", "Ti 0.99 1.55 -2.05"]}}, "as_the_other_functionals_relaxed_it": {"rev-vdW-DF2": {"lattice_longer_by_percent": 0.1, "bond_from_its_Al_to_O_ang": 1.89}, "vdW-DF2": {"lattice_longer_by_percent": 2.5, "bond_from_its_Al_to_O_ang": 1.94}}, "orbital_levels_from_the_vacuum_eV": {"about": "An empty level within 1.2 eV of the vacuum is left out.", "r²SCAN+rVV10": {"free_adsorbate": {"highest_filled": -6.88}}}, "runs_below": "They are those on the slab with its adsorbate, and any that ran out of memory. The references' had like inputs, and are left out with their warnings. The first steps were stopped after six on purpose, which the DFT code can call a failure.", "run_times": ["relaxations with a learned potential, and not DFT (122 atoms): 34 s on one shared H100.", "search for poses with the learned potential PET-MAD-S 1.6.0 and D3 (122 atoms): 741 s on 16 vCPUs (Intel Xeon).", "r²SCAN+rVV10 first steps from several poses in the DFT code, 2 runs (122 atoms): 939 to 1,251 s each on 8 vCPUs (AMD EPYC).", "r²SCAN+rVV10 relaxation, 2 runs (122 atoms): 104 to 768 s each on 8 vCPUs (AMD EPYC).", "run in the DFT code that needed more memory, 3 runs: 62 to 995 s each on 8 vCPUs (AMD EPYC).", "r²SCAN+rVV10 single point (122 atoms): 456 s on 16 vCPUs (AMD EPYC).", "rev-vdW-DF2 relaxation (122 atoms): 251 s on 8 vCPUs (AMD EPYC).", "rev-vdW-DF2 single point (122 atoms): 187 s on 8 vCPUs (AMD EPYC).", "vdW-DF2 relaxation (122 atoms): 694 s on 8 vCPUs (AMD EPYC).", "vdW-DF2 single point (122 atoms): 111 s on 16 vCPUs (AMD EPYC)."]}